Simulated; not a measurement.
{"formula": "In2UCl6", "space_group": "P2_1/c", "property": "refractive index and optical absorption", "method": {"name": "r²SCAN+U by independent particles, moved to HSE06's gap, without excitons, local fields, phonons or spin–orbit coupling", "program": "dft", "known_error": "We have no test on magnets, and in our tests on 54 other crystals with direct gaps over 1.2 eV, it missed the refractive index measured below the gap by 3% on average."}, "notes": ["In a magnet one shift for all transitions is crude, and those within an ion's own shell, which colour many such crystals, are missing. With uranium, spin–orbit coupling could lower the edge by anything from almost nothing to about 1.2 eV, and no value from this spectrum is corrected for that. If p, d or f levels of uranium form a band edge, spin–orbit coupling mixes them, which can brighten a weak or forbidden transition, though not one that parity forbids, and can shrink the spread between polarisations. r²SCAN+U misplaces the f levels of uranium, so the transitions from or to them are unreliable.", "Spin–orbit coupling, which is left out, splits a partly filled f shell, and may change the gap and this spectrum markedly.", "The onsets share the error of HSE06's gap. We have no test on such magnets, and in our tests on four magnetic dioxides of actinides HSE06 missed the measured gap by 0.3 eV on average.", "Coordinates of k are in the reciprocal axes of the conventional cell.", "The remaining notes are on the crystal's structure and ground state.", "The ground state's moments on uranium are the spins alone, without the orbital moments that spin–orbit coupling brings. The real moments on uranium, and their order, may be quite different, or they may vanish.", "In our tests on UO₂, CeO₂ and CeF₃, the gap in r²SCAN+U was about 1 to 3 eV too narrow (against the measured gaps in Chen and Kaltsoyannis, J. Phys. Chem. C 126, 11426, 2022; Lukens et al., Chemical Science, 2023; and Itoh et al., Journal of Luminescence, 2009).", "With spin–orbit coupling a gap in r²SCAN+U is usually too narrow, so it needn't be nearer the real one than the gap without.", "r²SCAN+U can choose the wrong magnetic order, or give one to a crystal that really has none."], "caution": "The crystal's structure or ground state is in some doubt; see the notes after the results.", "values": {"refractive_index_at_long_wavelengths": 1.87, "electronic_permittivity": 3.49, "refractive_index_at_589_nm": 1.93, "birefringence_at_long_wavelengths": 0.008, "birefringence_at_589_nm": 0.009, "abbe_number": 20, "onset_of_direct_absorption_at_1_per_μm_eV": 3.32, "onset_above_band_gap_eV": 0.35, "onset_of_direct_absorption_at_10_per_μm_eV": 4.99, "direct_absorption_at_589_nm_per_μm": 0, "efficiency_of_an_ideal_solar_cell_0.5_μm_thick_by_direct_absorption_percent": 2.5}, "structure": {"cell": {"a": 7.235, "b": 8.608, "c": 11.749, "beta": 123.88}, "sites": [["In", "4e", 0.2808, 0.0917, 0.7547], ["U", "2a", 0, 0, 0], ["Cl", "4e", 0.132, 0.0502, 0.2554], ["Cl", "4e", 0.2345, 0.7435, 0.0714], ["Cl", "4e", 0.3522, 0.1487, 0.036]], "relaxed_in": "r²SCAN+U (U = 1 eV on uranium)", "starting_structure": "a calculated one from the Alexandria database"}, "ground_state": {"method": "r²SCAN+U", "program": "dft", "energy_above_hull_meV_per_atom": 51, "magnetic_order": "ferromagnetic", "kind_of_order_is_decided_in_this_method": false}, "notes_on_the_results": {"notes": ["Every transition is moved up by 1.09 eV, which makes the least direct gap 3.00 eV, as in HSE06. The band gap in HSE06 is 2.97 eV, and without phonons nothing is absorbed between the two.", "The transition across r²SCAN+U's least direct gap, at the zone-boundary point k = (0.5, 0, 0), is forbidden or nearly so: its Kane energy 2|p|²/m is under 0.01 eV. The first transition at that point whose mean Kane energy is 1 eV or more lies 1.88 eV higher.", "Direct absorption that is under 1 per μm, but can still matter in a thick piece, begins at the least direct gap of 3.00 eV.", "Some polarisation reaches 1 per μm at 3.06 eV, and at 3.39 eV all of them do, a spread of 0.33 eV. The first polarisation lies along b and the last at 15° from c, 90° apart. In between, the strongest absorption falls back to 0.17 per μm, at 3.21 eV.", "Up to 10 eV, the mean ε₂, smoothed by 0.1 eV, has peaks of 4.7 at 5.7 eV, 5.0 at 6.5 eV and 5.5 at 7.6 eV.", "Sunlight (AM1.5G) offers 2.0 mA/cm² above the band gap of 2.97 eV, of which a film 500 nm thick on a mirror, with no reflection at its front, absorbs 1.0. With only the radiative loss of a perfect absorber with that gap, a film's efficiency would be 2.5%.", "The remaining notes are on the crystal's structure and ground state.", "The crystal's relaxation moved far from the starting structure.", "The magnetic order is undecided, since the lowest states are too close to rank with confidence. The spins lie 7.2 Å or more apart and hardly couple, so they would be paramagnetic at all but the lowest temperatures."]}, "run_times": {"this_property": ["HSE06 single point with band energies (18 atoms, 12 k-points, bands at 8 k-points, spin-polarised): 47 min on 16 vCPUs (AMD EPYC).", "HSE06 single point with band energies (18 atoms, 12 k-points, bands at 8 k-points, spin-polarised): 17 min on 32 vCPUs (AMD EPYC).", "PBEsol+U single point, 2 runs (18 atoms, 4 k-points, spin-polarised): 21 s to 5.2 min each on 4 vCPUs.", "PBEsol+U search for the lowest filling of the orbitals (18 atoms, 4 k-points, spin-polarised, light settings): 4.8 min on 4 vCPUs (Intel Xeon 6975P-C).", "r²SCAN+U single point with independent-particle optics, 2 runs (18 atoms, 60 k-points, spin-polarised): 59 s (1 k-point for the optics, 60 empty bands) and 23 min (128 empty bands, k·p interpolation between the k-points) on 16 vCPUs.", "Together these used 29 vCPU-hours."]}}